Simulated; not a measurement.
{"formula": "NaGdCr2O8", "space_group": "I-4m2", "property": "Bader charges", "method": {"name": "r²SCAN, with Bader's analysis of the density", "program": "our DFT code", "known_error": "In our tests on over 100 crystals, our DFT code's and VASP's mean charges of an element differed by 0.01 e in the median, and by about 0.3 e at most, in perchlorates, where our DFT code's match a calculation with all the electrons."}, "notes": ["A Bader charge is not an oxidation state: in a salt it's usually smaller, and in an alloy it also counts how the atoms share the space.", "Our own script averages the atoms' charges, and gives any maximum of the density on a bond between two like atoms of a non-metal or metalloid to those atoms.", "The remaining notes are on the crystal's structure and ground state.", "The gap in r²SCAN is typically 20 to 30% too narrow, by our tests.", "r²SCAN can choose the wrong magnetic order, or give one to a crystal that really has none."], "caution": "The crystal's structure or ground state is in some doubt; see the notes after the results.", "structure": {"cell": {"a": 7.203, "c": 6.23}, "sites": [["Na", "2a", 0, 0, 0], ["Gd", "2c", 0, 0.5, 0.25], ["Cr", "2b", 0, 0, 0.5], ["Cr", "2d", 0, 0.5, 0.75], ["O", "8i", 0.1841, 0, 0.6545], ["O", "8i", 0.3226, 0, 0.0849]], "relaxed_in": "r²SCAN", "starting_structure": "a calculated one, made by putting other elements into a structure from the Materials Project or the Crystallography Open Database and relaxing it with the learned potential PET-OMat"}, "values": {"mean_charges_e": {"Na": 0.9, "Gd": 2.27, "Cr": 2.2, "O": -0.95}, "mean_basin_volumes_Å3": {"Na": 7.8, "Gd": 14.1, "Cr": 7.0, "O": 15.7}}, "ground_state": {"method": "r²SCAN", "program": "our DFT code", "energy_above_hull_meV_per_atom": 0, "magnetic_order": "ferromagnetic", "kind_of_order_is_decided_in_this_method": false}, "notes_on_the_results": {"notes": ["The remaining notes are on the crystal's structure and ground state.", "The magnetic order is undecided, since the lowest states are too close to rank with confidence."]}, "run_times": {"this_property": ["Our DFT code, r²SCAN single point with Bader charges (12 atoms, 256 k-points, spin-polarised): 3.4 min on 4 vCPUs (Intel Xeon)."]}}